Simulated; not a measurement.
{"formula": "CoSbTe", "space_group": "P2_13", "property": "electric field gradients and quadrupole couplings", "method": {"name": "r²SCAN", "program": "dft", "known_error": "In our tests on 74 crystals, 83 quadrupole couplings of various elements lay typically 10% from the measured ones, and within 25% four times in five, though small ones can be far off."}, "notes": ["The gradients are for atoms at rest. Vzz is the tensor's principal value of largest size. A coupling is the size of eQVzz/h, for the isotope's tabulated quadrupole moment Q (Stone, IAEA, INDC(NDS)-0833, 2021).", "Spin–orbit coupling is left out, which can move the gradients at and beside Sb and Te. In our tests it moved some heavy elements' by next to nothing, and Bi's in Bi₂Se₃ by over half."], "caution": "The crystal's structure or ground state is in some doubt; see the notes after the results.", "structure": {"cell": {"a": 6.25}, "sites": [["Co", "4a", 0.2501, 0.2501, 0.2501], ["Sb", "4a", 0.6192, 0.6192, 0.6192], ["Te", "4a", 0.8797, 0.8797, 0.8797]], "relaxed_in": "r²SCAN", "starting_structure": "a calculated one from the Alexandria database"}, "values": {"sites": {"Co": {"Vzz_1e21_V_per_m2": -4.15, "asymmetry": 0.0, "isotope": "59Co", "quadrupole_coupling_size_MHz": 42.2, "highest_NQR_line_MHz": 9.04}, "Sb": {"Vzz_1e21_V_per_m2": 30.6, "asymmetry": 0.0, "Vzz_axis": "along ⟨111⟩ (towards a neighbouring Te)", "isotope": "121Sb", "quadrupole_coupling_size_MHz": 401, "highest_NQR_line_MHz": 120}, "Te": {"Vzz_1e21_V_per_m2": 11.5, "asymmetry": 0.0}}}, "ground_state": {"method": "r²SCAN", "program": "dft", "energy_above_hull_meV_per_atom": 43, "magnetic_order": "none"}, "notes_on_the_results": {"notes": ["Among the atoms of Sb, Vzz lies along 4 different directions.", "By Löwdin's projections, Sb's p orbital along the axis of Vzz holds 0.89 electrons, and the two across it 1.20 each on average. These counts move charge from anions to cations, so they compare only between sites with like neighbours, and to about 0.03 electron. In our tests such counts followed large changes of a gradient, but not always those of about 10%.", "The remaining notes are on the crystal's structure and ground state.", "The crystal lies 43 meV per atom above another structure of this formula, one built by analogy with a form of FeSbTe, in space group P2_1/c.", "Without spin–orbit coupling, a narrow gap in r²SCAN of a compound of Sb, Te, Hg or Tl can be too wide as well as too narrow."]}, "run_times": {"this_property": ["r²SCAN single point with electric field gradients (12 atoms, 250 k-points): 14 s on 4 vCPUs (AMD EPYC).", "r²SCAN single point (12 atoms, 250 k-points): 17 s on 4 vCPUs (AMD EPYC).", "Together these used 2.1 vCPU-minutes."]}}